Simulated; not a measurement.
{"material": "amorphous Ga₀.₆Er₀.₄O₁.₀₉N₀.₂₇ on 4H-SiC", "family": "amorphous insulators on GaN and silicon carbide", "design": {"channel": "4H-SiC", "host": "Ga", "guest": "Er", "share": 0.4, "nitrogen": 0.2}, "what": "one periodic stack of amorphous Ga₀.₆Er₀.₄O₁.₀₉N₀.₂₇ and 4H-SiC(0001), with two interfaces", "formula": "Er18Ga27C120H24N15O57Si120", "method": "Quenched from the melt with the learned potential PET-MAD, and partly relaxed in r²SCAN (our DFT code) with the channel's inner planes held. The barriers use this stack's line-up, HSE06 edges for the channel, and dielectric-dependent PBE0 edges for the vibrating glass. The channel is two mirrored halves, whose backs are capped with hydrogen and face each other across a gap.", "check_against_measurements": {"summary": "Barriers for holes were compared with 18 photoemission values from three groups, mostly of simple oxides on GaN. A change of insulator within one group's values was 0.63 eV off, against 1.03 eV for predicting no change, but among the metal oxides alone it was hardly better than predicting no change. Barriers for electrons failed the same check (1.6 eV off, no better than no change), and oxynitrides, the interface's own dipole and the other properties are unchecked.", "properties": {"barrier for holes": {"bar": "missed, with an error in a change of 0.63 eV, where 0.5 was allowed and predicting no change gives 1.03", "least_change_taken_as_resolved": "0.65 eV"}}, "failed": {"barrier for electrons": "an error in a change of 1.63 eV, against a bar of 0.50 and 1.60 for predicting no change"}}, "known_limit": "Against 12 measured cases on GaN and SiC, ten of this method's conduction edges were within about 0.8 eV, as often high as low. MgO's was about 3 eV too low, and that of an oxide of Al and Ti 1.5 eV too high. So a change in the barrier for electrons between insulators was no better than predicting none. Where our DFT code holds a lanthanide's 4f shell in the core, it uses pslibrary's PAW files with an added f projector. That projector was set by agreement with VASP, so a repeat in VASP isn't wholly independent.", "caveats": ["The learned potential treated Er as Y. DFT has Er with its 4f shell in the core, so the edges leave out any 4f levels.", "By our own rule, a cell is partly crystallised if its cations' strongest Bragg peak is over half a perfect crystal's. Glassy ones have 0.15 to 0.4 of it, and some lie between.", "The hybrid's gaps of these glasses can miss those of real films by about 2 eV either way. Silica's is 9.9 eV against a measured 8.9 (Afanas'ev and Stesmans, 2000), and MgO's barriers on GaN are 2.3 eV for holes and 0.1 for electrons, against a measured 1.2 and 2.8 (Supardan and colleagues, 2019)."], "quench_ps": 13.8, "partly_crystallised": false, "strongest_bragg_peak_of_the_cations": 0.198, "barriers_ev": {"electrons": -0.183, "holes": 1.317}, "r2scan_gap_at_one_k_point_ev": 2.405, "largest_force_left_ev_angstrom": 0.047, "structure_from_learned_potential": {"lattice_angstrom": [[9.228, 5.328, 0.0], [-9.228, 5.328, 0.0], [0.0, 0.0, 45.897]], "sites_fractional": [["Si", 0.9967, 0.4999, 0.5969], ["Si", 0.1599, 0.8308, 0.5989], ["Si", 0.9962, 0.0002, 0.5982], ["Si", 0.1645, 0.3333, 0.5949], ["Si", 0.3289, 0.6655, 0.5965], ["Si", 0.3313, 0.1648, 0.5965], ["Si", 0.4919, 0.4956, 0.5963], ["Si", 0.6611, 0.8341, 0.5957], ["Si", 0.4977, 0.0015, 0.5978], ["Si", 0.6668, 0.3324, 0.5974], ["Si", 0.8211, 0.6651, 0.6], ["Si", 0.831, 0.1708, 0.5952], ["C", 0.1621, 0.6666, 0.5839], ["C", 0.3281, 0.9966, 0.5842], ["C", 0.1635, 0.1642, 0.5832], ["C", 0.3294, 0.5, 0.5822], ["C", 0.4949, 0.8335, 0.5832], ["C", 0.4984, 0.3311, 0.5834], ["C", 0.6602, 0.6653, 0.5836], ["C", 0.8317, 0.0018, 0.5835], ["C", 0.6637, 0.166, 0.5827], ["C", 0.8309, 0.5031, 0.5846], ["C", 0.9927, 0.8311, 0.5855], ["C", 0.9978, 0.3355, 0.5827], ["Si", 0.1657, 0.6669, 0.5424], ["Si", 0.3322, 0.999, 0.5426], ["Si", 0.166, 0.1656, 0.5421], ["Si", 0.3331, 0.5003, 0.5417], ["Si", 0.499, 0.8334, 0.5422], ["Si", 0.4999, 0.3327, 0.5423], ["Si", 0.6659, 0.6663, 0.5424], ["Si", 0.8334, 0.0003, 0.5421], ["Si", 0.6658, 0.1664, 0.5419], ["Si", 0.833, 0.5012, 0.5428], ["Si", 0.9985, 0.8326, 0.5431], ["Si", 0.9995, 0.334, 0.5417], ["C", 0.1667, 0.5, 0.5286], ["C", 0.3333, 0.8333, 0.5286], ["C", 0.1667, 1.0, 0.5286], ["C", 0.3333, 0.3333, 0.5286], ["C", 0.5, 0.6667, 0.5286], ["C", 0.5, 0.1667, 0.5286], ["C", 0.6667, 0.5, 0.5286], ["C", 0.8333, 0.8333, 0.5286], ["C", 0.6667, 1.0, 0.5286], ["C", 0.8333, 0.3333, 0.5286], ["C", 0.0, 0.6667, 0.5286], ["C", 0.0, 0.1667, 0.5286], ["Si", 0.1667, 0.5, 0.4874], ["Si", 0.3333, 0.8333, 0.4874], ["Si", 0.1667, 1.0, 0.4874], ["Si", 0.3333, 0.3333, 0.4874], ["Si", 0.5, 0.6667, 0.4874], ["Si", 0.5, 0.1667, 0.4874], ["Si", 0.6667, 0.5, 0.4874], ["Si", 0.8333, 0.8333, 0.4874], ["Si", 0.6667, 1.0, 0.4874], ["Si", 0.8333, 0.3333, 0.4874], ["Si", 0.0, 0.6667, 0.4874], ["Si", 0.0, 0.1667, 0.4874], ["C", 0.1667, 0.6667, 0.4736], ["C", 0.3333, 0.0, 0.4736], ["C", 0.1667, 0.1667, 0.4736], ["C", 0.3333, 0.5, 0.4736], ["C", 0.5, 0.8333, 0.4736], ["C", 0.5, 0.3333, 0.4736], ["C", 0.6667, 0.6667, 0.4736], ["C", 0.8333, 0.0, 0.4736], ["C", 0.6667, 0.1667, 0.4736], ["C", 0.8333, 0.5, 0.4736], ["C", 0.0, 0.8333, 0.4736], ["C", 0.0, 0.3333, 0.4736], ["Si", 0.1667, 0.6667, 0.4325], ["Si", 0.3333, 0.0, 0.4325], ["Si", 0.1667, 0.1667, 0.4325], ["Si", 0.3333, 0.5, 0.4325], ["Si", 0.5, 0.8333, 0.4325], ["Si", 0.5, 0.3333, 0.4325], ["Si", 0.6667, 0.6667, 0.4325], ["Si", 0.8333, 0.0, 0.4325], ["Si", 0.6667, 0.1667, 0.4325], ["Si", 0.8333, 0.5, 0.4325], ["Si", 0.0, 0.8333, 0.4325], ["Si", 0.0, 0.3333, 0.4325], ["C", 1.0, 0.5, 0.4189], ["C", 0.1667, 0.8333, 0.4189], ["C", 0.0, 0.0, 0.4189], ["C", 0.1667, 0.3333, 0.4189], ["C", 0.3333, 0.6667, 0.4189], ["C", 0.3333, 0.1667, 0.4189], ["C", 0.5, 0.5, 0.4189], ["C", 0.6667, 0.8333, 0.4189], ["C", 0.5, 1.0, 0.4189], ["C", 0.6667, 0.3333, 0.4189], ["C", 0.8333, 0.6667, 0.4189], ["C", 0.8333, 0.1667, 0.4189], ["Si", 1.0, 0.5, 0.3776], ["Si", 0.1667, 0.8333, 0.3776], ["Si", 0.0, 0.0, 0.3776], ["Si", 0.1667, 0.3333, 0.3776], ["Si", 0.3333, 0.6667, 0.3776], ["Si", 0.3333, 0.1667, 0.3776], ["Si", 0.5, 0.5, 0.3776], ["Si", 0.6667, 0.8333, 0.3776], ["Si", 0.5, 1.0, 0.3776], ["Si", 0.6667, 0.3333, 0.3776], ["Si", 0.8333, 0.6667, 0.3776], ["Si", 0.8333, 0.1667, 0.3776], ["C", 0.1667, 0.6667, 0.3639], ["C", 0.3333, 0.0, 0.3639], ["C", 0.1667, 0.1667, 0.3639], ["C", 0.3333, 0.5, 0.3639], ["C", 0.5, 0.8333, 0.3639], ["C", 0.5, 0.3333, 0.3639], ["C", 0.6667, 0.6667, 0.3639], ["C", 0.8333, 0.0, 0.3639], ["C", 0.6667, 0.1667, 0.3639], ["C", 0.8333, 0.5, 0.3639], ["C", 0.0, 0.8333, 0.3639], ["C", 0.0, 0.3333, 0.3639], ["H", 0.1667, 0.6667, 0.3406], ["H", 0.3333, 0.0, 0.3406], ["H", 0.1667, 0.1667, 0.3406], ["H", 0.3333, 0.5, 0.3406], ["H", 0.5, 0.8333, 0.3406], ["H", 0.5, 0.3333, 0.3406], ["H", 0.6667, 0.6667, 0.3406], ["H", 0.8333, 0.0, 0.3406], ["H", 0.6667, 0.1667, 0.3406], ["H", 0.8333, 0.5, 0.3406], ["H", 0.0, 0.8333, 0.3406], ["H", 0.0, 0.3333, 0.3406], ["Si", 0.0011, 0.5024, 0.0013], ["Si", 0.1676, 0.8352, 0.0004], ["Si", 0.0019, 0.0036, 0.001], ["Si", 0.1696, 0.3356, 0.0021], ["Si", 0.336, 0.6708, 0.9979], ["Si", 0.3345, 0.1706, 0.0005], ["Si", 0.4993, 0.5032, 0.9958], ["Si", 0.6686, 0.8368, 0.999], ["Si", 0.4994, 0.0004, 0.0009], ["Si", 0.6678, 0.3343, 0.9995], ["Si", 0.8352, 0.6691, 0.9984], ["Si", 0.8329, 0.1687, 0.999], ["C", 0.1693, 0.669, 0.0132], ["C", 0.3336, 0.0021, 0.0139], ["C", 0.169, 0.1694, 0.015], ["C", 0.337, 0.5053, 0.0125], ["C", 0.5012, 0.8344, 0.0133], ["C", 0.5021, 0.3378, 0.0124], ["C", 0.6669, 0.6681, 0.0118], ["C", 0.8334, 0.0031, 0.0134], ["C", 0.6671, 0.1682, 0.0131], ["C", 0.8336, 0.5011, 0.0136], ["C", 0.0008, 0.8341, 0.0137], ["C", 0.9995, 0.3343, 0.0137], ["Si", 0.1674, 0.6672, 0.0547], ["Si", 0.3331, 0.0003, 0.055], ["Si", 0.1673, 0.167, 0.0554], ["Si", 0.3352, 0.5017, 0.0542], ["Si", 0.5001, 0.8329, 0.0546], ["Si", 0.5006, 0.3349, 0.0542], ["Si", 0.6664, 0.6666, 0.0538], ["Si", 0.833, 0.0004, 0.0547], ["Si", 0.6669, 0.1671, 0.0547], ["Si", 0.8331, 0.5003, 0.0547], ["Si", 0.9998, 0.833, 0.0547], ["Si", 0.9994, 0.3331, 0.055], ["C", 0.1667, 0.5, 0.0685], ["C", 0.3333, 0.8333, 0.0685], ["C", 0.1667, 1.0, 0.0685], ["C", 0.3333, 0.3333, 0.0685], ["C", 0.5, 0.6667, 0.0685], ["C", 0.5, 0.1667, 0.0685], ["C", 0.6667, 0.5, 0.0685], ["C", 0.8333, 0.8333, 0.0685], ["C", 0.6667, 1.0, 0.0685], ["C", 0.8333, 0.3333, 0.0685], ["C", 0.0, 0.6667, 0.0685], ["C", 0.0, 0.1667, 0.0685], ["Si", 0.1667, 0.5, 0.1097], ["Si", 0.3333, 0.8333, 0.1097], ["Si", 0.1667, 1.0, 0.1097], ["Si", 0.3333, 0.3333, 0.1097], ["Si", 0.5, 0.6667, 0.1097], ["Si", 0.5, 0.1667, 0.1097], ["Si", 0.6667, 0.5, 0.1097], ["Si", 0.8333, 0.8333, 0.1097], ["Si", 0.6667, 1.0, 0.1097], ["Si", 0.8333, 0.3333, 0.1097], ["Si", 0.0, 0.6667, 0.1097], ["Si", 0.0, 0.1667, 0.1097], ["C", 0.1667, 0.6667, 0.1235], ["C", 0.3333, 0.0, 0.1235], ["C", 0.1667, 0.1667, 0.1235], ["C", 0.3333, 0.5, 0.1235], ["C", 0.5, 0.8333, 0.1235], ["C", 0.5, 0.3333, 0.1235], ["C", 0.6667, 0.6667, 0.1235], ["C", 0.8333, 0.0, 0.1235], ["C", 0.6667, 0.1667, 0.1235], ["C", 0.8333, 0.5, 0.1235], ["C", 0.0, 0.8333, 0.1235], ["C", 0.0, 0.3333, 0.1235], ["Si", 0.1667, 0.6667, 0.1646], ["Si", 0.3333, 0.0, 0.1646], ["Si", 0.1667, 0.1667, 0.1646], ["Si", 0.3333, 0.5, 0.1646], ["Si", 0.5, 0.8333, 0.1646], ["Si", 0.5, 0.3333, 0.1646], ["Si", 0.6667, 0.6667, 0.1646], ["Si", 0.8333, 0.0, 0.1646], ["Si", 0.6667, 0.1667, 0.1646], ["Si", 0.8333, 0.5, 0.1646], ["Si", 0.0, 0.8333, 0.1646], ["Si", 0.0, 0.3333, 0.1646], ["C", 1.0, 0.5, 0.1782], ["C", 0.1667, 0.8333, 0.1782], ["C", 0.0, 0.0, 0.1782], ["C", 0.1667, 0.3333, 0.1782], ["C", 0.3333, 0.6667, 0.1782], ["C", 0.3333, 0.1667, 0.1782], ["C", 0.5, 0.5, 0.1782], ["C", 0.6667, 0.8333, 0.1782], ["C", 0.5, 1.0, 0.1782], ["C", 0.6667, 0.3333, 0.1782], ["C", 0.8333, 0.6667, 0.1782], ["C", 0.8333, 0.1667, 0.1782], ["Si", 1.0, 0.5, 0.2194], ["Si", 0.1667, 0.8333, 0.2194], ["Si", 0.0, 0.0, 0.2194], ["Si", 0.1667, 0.3333, 0.2194], ["Si", 0.3333, 0.6667, 0.2194], ["Si", 0.3333, 0.1667, 0.2194], ["Si", 0.5, 0.5, 0.2194], ["Si", 0.6667, 0.8333, 0.2194], ["Si", 0.5, 1.0, 0.2194], ["Si", 0.6667, 0.3333, 0.2194], ["Si", 0.8333, 0.6667, 0.2194], ["Si", 0.8333, 0.1667, 0.2194], ["C", 0.1667, 0.6667, 0.2332], ["C", 0.3333, 0.0, 0.2332], ["C", 0.1667, 0.1667, 0.2332], ["C", 0.3333, 0.5, 0.2332], ["C", 0.5, 0.8333, 0.2332], ["C", 0.5, 0.3333, 0.2332], ["C", 0.6667, 0.6667, 0.2332], ["C", 0.8333, 0.0, 0.2332], ["C", 0.6667, 0.1667, 0.2332], ["C", 0.8333, 0.5, 0.2332], ["C", 0.0, 0.8333, 0.2332], ["C", 0.0, 0.3333, 0.2332], ["H", 0.1667, 0.6667, 0.2565], ["H", 0.3333, 0.0, 0.2565], ["H", 0.1667, 0.1667, 0.2565], ["H", 0.3333, 0.5, 0.2565], ["H", 0.5, 0.8333, 0.2565], ["H", 0.5, 0.3333, 0.2565], ["H", 0.6667, 0.6667, 0.2565], ["H", 0.8333, 0.0, 0.2565], ["H", 0.6667, 0.1667, 0.2565], ["H", 0.8333, 0.5, 0.2565], ["H", 0.0, 0.8333, 0.2565], ["H", 0.0, 0.3333, 0.2565], ["Er", 0.2951, 0.3155, 0.9303], ["Ga", 0.0585, 0.964, 0.7443], ["O", 0.6794, 0.8531, 0.9628], ["Ga", 0.5888, 0.6837, 0.716], ["N", 0.5099, 0.6446, 0.6792], ["N", 0.8386, 0.9192, 0.8423], ["O", 0.8595, 0.1499, 0.7443], ["N", 0.042, 0.7543, 0.8452], ["Ga", 0.1721, 0.1736, 0.6497], ["Ga", 0.4624, 0.7297, 0.7671], ["O", 0.875, 0.1952, 0.801], ["O", 0.9091, 0.5263, 0.7525], ["O", 0.4867, 0.3018, 0.7876], ["O", 0.6798, 0.3278, 0.6323], ["O", 0.49, 0.9185, 0.8376], ["O", 0.6655, 0.8517, 0.6312], ["Er", 0.5693, 0.7587, 0.8339], ["O", 0.7732, 0.7027, 0.7046], ["O", 0.2167, 0.2808, 0.8174], ["N", 0.3471, 0.1118, 0.8536], ["Er", 0.0105, 0.0894, 0.806], ["O", 0.3809, 0.586, 0.8047], ["O", 0.5469, 0.7664, 0.8822], ["Ga", 0.665, 0.492, 0.9464], ["Ga", 0.51, 0.9198, 0.878], ["O", 0.283, 0.7259, 0.7678], ["O", 0.2046, 0.0825, 0.9125], ["O", 0.6859, 0.5572, 0.907], ["O", 0.8264, 0.9425, 0.9096], ["N", 0.4046, 0.941, 0.9083], ["Ga", 0.1326, 0.3797, 0.8769], ["O", 0.9791, 0.6385, 0.6831], ["Ga", 0.8369, 0.0382, 0.8743], ["O", 0.3249, 0.1601, 0.6327], ["Ga", 0.8789, 0.3263, 0.8343], ["Er", 0.9486, 0.8209, 0.6736], ["O", 0.6691, 0.3303, 0.9629], ["N", 0.5485, 0.6048, 0.7541], ["O", 0.1432, 0.1477, 0.7608], ["N", 0.6432, 0.8563, 0.7882], ["O", 0.2605, 0.6853, 0.684], ["Er", 0.0695, 0.217, 0.7158], ["O", 0.5291, 0.4376, 0.8432], ["O", 0.3413, 0.6861, 0.9618], ["N", 0.7669, 0.6345, 0.8077], ["O", 0.1677, 0.3406, 0.9666], ["Ga", 0.8841, 0.3296, 0.6602], ["N", 0.8357, 0.174, 0.9598], ["Er", 0.2803, 0.485, 0.6671], ["O", 0.9265, 0.8745, 0.775], ["Ga", 0.7233, 0.7325, 0.7772], ["O", 0.1284, 0.8416, 0.7416], ["O", 0.1671, 0.328, 0.6303], ["O", 0.0007, 0.4933, 0.6338], ["Ga", 0.055, 0.6191, 0.8718], ["Ga", 0.9988, 0.6654, 0.9446], ["O", 0.5859, 0.0879, 0.7654], ["O", 0.072, 0.6648, 0.9101], ["Ga", 0.8238, 0.0123, 0.6487], ["Ga", 0.3368, 0.287, 0.8475], ["Ga", 0.2158, 0.5491, 0.8232], ["O", 0.0049, 0.5017, 0.9645], ["O", 0.2291, 0.9495, 0.8009], ["Ga", 0.6371, 0.4352, 0.8097], ["Ga", 0.858, 0.0139, 0.9468], ["O", 0.3213, 0.6636, 0.6321], ["N", 0.994, 0.0088, 0.6373], ["N", 0.0079, 0.0099, 0.9644], ["N", 0.1693, 0.8347, 0.9617], ["O", 0.1737, 0.4041, 0.7466], ["O", 0.1428, 0.8163, 0.635], ["O", 0.7328, 0.9939, 0.6823], ["O", 0.6951, 0.0872, 0.8864], ["Er", 0.4738, 0.0938, 0.8053], ["O", 0.7457, 0.2825, 0.6894], ["Er", 0.6604, 0.0794, 0.7173], ["Ga", 0.3319, 0.8353, 0.9431], ["O", 0.8803, 0.4434, 0.866], ["Er", 0.4936, 0.8413, 0.6647], ["Er", 0.6278, 0.142, 0.9311], ["O", 0.9677, 0.2292, 0.8563], ["Ga", 0.3564, 0.0799, 0.8944], ["N", 0.1973, 0.5663, 0.8621], ["Er", 0.5138, 0.2038, 0.6647], ["Er", 0.6608, 0.3988, 0.8746], ["Ga", 0.6125, 0.5672, 0.6604], ["Er", 0.3361, 0.3804, 0.7741], ["O", 0.0336, 0.488, 0.8074], ["O", 0.2902, 0.3485, 0.881], ["O", 0.5004, 0.0092, 0.6331], ["Ga", 0.0107, 0.3436, 0.9485], ["O", 0.4507, 0.0099, 0.6945], ["Ga", 0.8745, 0.7661, 0.8382], ["N", 0.498, 0.5002, 0.9575], ["O", 0.5259, 0.2507, 0.9078], ["O", 0.0872, 0.3301, 0.9149], ["Ga", 0.1577, 0.9979, 0.9482], ["Er", 0.7952, 0.508, 0.7108], ["Ga", 0.7277, 0.0488, 0.7774], ["O", 0.6896, 0.2977, 0.8248], ["O", 0.5969, 0.419, 0.6834], ["Er", 0.3005, 0.8176, 0.7237], ["O", 0.5215, 0.8292, 0.727], ["N", 0.8346, 0.6557, 0.961], ["Ga", 0.1216, 0.6611, 0.6572], ["O", 0.7949, 0.6649, 0.6361], ["O", 0.4918, 0.9951, 0.9651], ["O", 0.2492, 0.2688, 0.6835], ["O", 0.4736, 0.4824, 0.6313], ["O", 0.0359, 0.3502, 0.6826], ["Er", 0.9772, 0.3766, 0.7645], ["Ga", 0.1999, 0.9348, 0.8405], ["Er", 0.0603, 0.7214, 0.783], ["O", 0.3235, 0.167, 0.9648], ["O", 0.023, 0.9937, 0.7064], ["O", 0.838, 0.1795, 0.6318], ["Er", 0.6308, 0.721, 0.9212]]}, "structure_after_r2scan": {"lattice_angstrom": [[9.228, 5.328, 0.0], [-9.228, 5.328, 0.0], [0.0, 0.0, 45.897]], "sites_fractional": [["Si", 0.9988, 0.4987, 0.5974], ["Si", 0.1628, 0.8307, 0.5989], ["Si", 0.9997, 0.9998, 0.5986], ["Si", 0.1671, 0.3332, 0.5955], ["Si", 0.3314, 0.6653, 0.5967], ["Si", 0.3349, 0.1651, 0.5969], ["Si", 0.4941, 0.4955, 0.5967], ["Si", 0.6635, 0.8337, 0.5959], ["Si", 0.5, 0.0006, 0.5982], ["Si", 0.6672, 0.3321, 0.5972], ["Si", 0.8246, 0.6649, 0.6003], ["Si", 0.8329, 0.1706, 0.5957], ["C", 0.1642, 0.666, 0.5841], ["C", 0.3307, 0.9967, 0.5844], ["C", 0.1663, 0.1645, 0.5837], ["C", 0.3313, 0.4998, 0.5826], ["C", 0.4973, 0.833, 0.5834], ["C", 0.4998, 0.3317, 0.5833], ["C", 0.6627, 0.6651, 0.584], ["C", 0.8341, 0.0017, 0.5838], ["C", 0.6657, 0.1657, 0.5829], ["C", 0.8333, 0.5025, 0.5849], ["C", 0.9956, 0.831, 0.5856], ["C", 0.9999, 0.3346, 0.5831], ["Si", 0.1659, 0.6666, 0.5426], ["Si", 0.3327, 0.999, 0.5428], ["Si", 0.1665, 0.1656, 0.5423], ["Si", 0.3332, 0.5002, 0.5419], ["Si", 0.4993, 0.8333, 0.5423], ["Si", 0.5, 0.3328, 0.5423], ["Si", 0.6661, 0.666, 0.5426], ["Si", 0.8339, 0.0004, 0.5423], ["Si", 0.6661, 0.1661, 0.5422], ["Si", 0.8335, 0.5011, 0.543], ["Si", 0.9989, 0.8326, 0.5432], ["Si", 0.9999, 0.3339, 0.5419], ["C", 0.1667, 0.5, 0.5286], ["C", 0.3333, 0.8333, 0.5286], ["C", 0.1667, 1.0, 0.5286], ["C", 0.3333, 0.3333, 0.5286], ["C", 0.5, 0.6667, 0.5286], ["C", 0.5, 0.1667, 0.5286], ["C", 0.6667, 0.5, 0.5286], ["C", 0.8333, 0.8333, 0.5286], ["C", 0.6667, 1.0, 0.5286], ["C", 0.8333, 0.3333, 0.5286], ["C", 0.0, 0.6667, 0.5286], ["C", 0.0, 0.1667, 0.5286], ["Si", 0.1667, 0.5, 0.4874], ["Si", 0.3333, 0.8333, 0.4874], ["Si", 0.1667, 1.0, 0.4874], ["Si", 0.3333, 0.3333, 0.4874], ["Si", 0.5, 0.6667, 0.4874], ["Si", 0.5, 0.1667, 0.4874], ["Si", 0.6667, 0.5, 0.4874], ["Si", 0.8333, 0.8333, 0.4874], ["Si", 0.6667, 1.0, 0.4874], ["Si", 0.8333, 0.3333, 0.4874], ["Si", 0.0, 0.6667, 0.4874], ["Si", 0.0, 0.1667, 0.4874], ["C", 0.1667, 0.6667, 0.4736], ["C", 0.3333, 0.0, 0.4736], ["C", 0.1667, 0.1667, 0.4736], ["C", 0.3333, 0.5, 0.4736], ["C", 0.5, 0.8333, 0.4736], ["C", 0.5, 0.3333, 0.4736], ["C", 0.6667, 0.6667, 0.4736], ["C", 0.8333, 0.0, 0.4736], ["C", 0.6667, 0.1667, 0.4736], ["C", 0.8333, 0.5, 0.4736], ["C", 0.0, 0.8333, 0.4736], ["C", 0.0, 0.3333, 0.4736], ["Si", 0.1667, 0.6667, 0.4325], ["Si", 0.3333, 0.0, 0.4325], ["Si", 0.1667, 0.1667, 0.4325], ["Si", 0.3333, 0.5, 0.4325], ["Si", 0.5, 0.8333, 0.4325], ["Si", 0.5, 0.3333, 0.4325], ["Si", 0.6667, 0.6667, 0.4325], ["Si", 0.8333, 0.0, 0.4325], ["Si", 0.6667, 0.1667, 0.4325], ["Si", 0.8333, 0.5, 0.4325], ["Si", 0.0, 0.8333, 0.4325], ["Si", 0.0, 0.3333, 0.4325], ["C", 1.0, 0.5, 0.4189], ["C", 0.1667, 0.8333, 0.4189], ["C", 0.0, 0.0, 0.4189], ["C", 0.1667, 0.3333, 0.4189], ["C", 0.3333, 0.6667, 0.4189], ["C", 0.3333, 0.1667, 0.4189], ["C", 0.5, 0.5, 0.4189], ["C", 0.6667, 0.8333, 0.4189], ["C", 0.5, 1.0, 0.4189], ["C", 0.6667, 0.3333, 0.4189], ["C", 0.8333, 0.6667, 0.4189], ["C", 0.8333, 0.1667, 0.4189], ["Si", 1.0, 0.5, 0.3776], ["Si", 0.1667, 0.8333, 0.3776], ["Si", 0.0, 0.0, 0.3776], ["Si", 0.1667, 0.3333, 0.3776], ["Si", 0.3333, 0.6667, 0.3776], ["Si", 0.3333, 0.1667, 0.3776], ["Si", 0.5, 0.5, 0.3776], ["Si", 0.6667, 0.8333, 0.3776], ["Si", 0.5, 1.0, 0.3776], ["Si", 0.6667, 0.3333, 0.3776], ["Si", 0.8333, 0.6667, 0.3776], ["Si", 0.8333, 0.1667, 0.3776], ["C", 0.1667, 0.6667, 0.3639], ["C", 0.3333, 0.0, 0.3639], ["C", 0.1667, 0.1667, 0.3639], ["C", 0.3333, 0.5, 0.3639], ["C", 0.5, 0.8333, 0.3639], ["C", 0.5, 0.3333, 0.3639], ["C", 0.6667, 0.6667, 0.3639], ["C", 0.8333, 0.0, 0.3639], ["C", 0.6667, 0.1667, 0.3639], ["C", 0.8333, 0.5, 0.3639], ["C", 0.0, 0.8333, 0.3639], ["C", 0.0, 0.3333, 0.3639], ["H", 0.1667, 0.6667, 0.3406], ["H", 0.3333, 0.0, 0.3406], ["H", 0.1667, 0.1667, 0.3406], ["H", 0.3333, 0.5, 0.3406], ["H", 0.5, 0.8333, 0.3406], ["H", 0.5, 0.3333, 0.3406], ["H", 0.6667, 0.6667, 0.3406], ["H", 0.8333, 0.0, 0.3406], ["H", 0.6667, 0.1667, 0.3406], ["H", 0.8333, 0.5, 0.3406], ["H", 0.0, 0.8333, 0.3406], ["H", 0.0, 0.3333, 0.3406], ["Si", 0.0008, 0.5005, 0.0011], ["Si", 0.168, 0.8331, 0.0003], ["Si", 0.0034, 0.0024, 0.001], ["Si", 0.1699, 0.3345, 0.0021], ["Si", 0.3353, 0.6685, 0.998], ["Si", 0.3348, 0.1688, 0.0008], ["Si", 0.4992, 0.5003, 0.9958], ["Si", 0.6684, 0.834, 0.9986], ["Si", 0.4987, 0.998, 0.0009], ["Si", 0.6674, 0.331, 0.9997], ["Si", 0.8353, 0.6672, 0.9983], ["Si", 0.8325, 0.1655, 0.9992], ["C", 0.1685, 0.6667, 0.0133], ["C", 0.3336, 0.0003, 0.0139], ["C", 0.1695, 0.1686, 0.0151], ["C", 0.3369, 0.5034, 0.0126], ["C", 0.5015, 0.8326, 0.0131], ["C", 0.5026, 0.3358, 0.0126], ["C", 0.6668, 0.6664, 0.0116], ["C", 0.8334, 0.0003, 0.0133], ["C", 0.6667, 0.1655, 0.0132], ["C", 0.8335, 0.4992, 0.0134], ["C", 0.0012, 0.8327, 0.0136], ["C", 0.9995, 0.3328, 0.0137], ["Si", 0.1672, 0.6667, 0.0547], ["Si", 0.333, 0.9999, 0.055], ["Si", 0.1673, 0.1669, 0.0554], ["Si", 0.3352, 0.5014, 0.0542], ["Si", 0.5003, 0.8325, 0.0545], ["Si", 0.5005, 0.3344, 0.0542], ["Si", 0.6663, 0.6662, 0.0537], ["Si", 0.8329, 0.9999, 0.0546], ["Si", 0.6667, 0.1665, 0.0547], ["Si", 0.833, 0.5, 0.0546], ["Si", 0.9999, 0.8327, 0.0546], ["Si", 0.9993, 0.3329, 0.055], ["C", 0.1667, 0.5, 0.0685], ["C", 0.3333, 0.8333, 0.0685], ["C", 0.1667, 1.0, 0.0685], ["C", 0.3333, 0.3333, 0.0685], ["C", 0.5, 0.6667, 0.0685], ["C", 0.5, 0.1667, 0.0685], ["C", 0.6667, 0.5, 0.0685], ["C", 0.8333, 0.8333, 0.0685], ["C", 0.6667, 1.0, 0.0685], ["C", 0.8333, 0.3333, 0.0685], ["C", 0.0, 0.6667, 0.0685], ["C", 0.0, 0.1667, 0.0685], ["Si", 0.1667, 0.5, 0.1097], ["Si", 0.3333, 0.8333, 0.1097], ["Si", 0.1667, 1.0, 0.1097], ["Si", 0.3333, 0.3333, 0.1097], ["Si", 0.5, 0.6667, 0.1097], ["Si", 0.5, 0.1667, 0.1097], ["Si", 0.6667, 0.5, 0.1097], ["Si", 0.8333, 0.8333, 0.1097], ["Si", 0.6667, 1.0, 0.1097], ["Si", 0.8333, 0.3333, 0.1097], ["Si", 0.0, 0.6667, 0.1097], ["Si", 0.0, 0.1667, 0.1097], ["C", 0.1667, 0.6667, 0.1235], ["C", 0.3333, 0.0, 0.1235], ["C", 0.1667, 0.1667, 0.1235], ["C", 0.3333, 0.5, 0.1235], ["C", 0.5, 0.8333, 0.1235], ["C", 0.5, 0.3333, 0.1235], ["C", 0.6667, 0.6667, 0.1235], ["C", 0.8333, 0.0, 0.1235], ["C", 0.6667, 0.1667, 0.1235], ["C", 0.8333, 0.5, 0.1235], ["C", 0.0, 0.8333, 0.1235], ["C", 0.0, 0.3333, 0.1235], ["Si", 0.1667, 0.6667, 0.1646], ["Si", 0.3333, 0.0, 0.1646], ["Si", 0.1667, 0.1667, 0.1646], ["Si", 0.3333, 0.5, 0.1646], ["Si", 0.5, 0.8333, 0.1646], ["Si", 0.5, 0.3333, 0.1646], ["Si", 0.6667, 0.6667, 0.1646], ["Si", 0.8333, 0.0, 0.1646], ["Si", 0.6667, 0.1667, 0.1646], ["Si", 0.8333, 0.5, 0.1646], ["Si", 0.0, 0.8333, 0.1646], ["Si", 0.0, 0.3333, 0.1646], ["C", 1.0, 0.5, 0.1782], ["C", 0.1667, 0.8333, 0.1782], ["C", 0.0, 0.0, 0.1782], ["C", 0.1667, 0.3333, 0.1782], ["C", 0.3333, 0.6667, 0.1782], ["C", 0.3333, 0.1667, 0.1782], ["C", 0.5, 0.5, 0.1782], ["C", 0.6667, 0.8333, 0.1782], ["C", 0.5, 1.0, 0.1782], ["C", 0.6667, 0.3333, 0.1782], ["C", 0.8333, 0.6667, 0.1782], ["C", 0.8333, 0.1667, 0.1782], ["Si", 1.0, 0.5, 0.2194], ["Si", 0.1667, 0.8333, 0.2194], ["Si", 0.0, 0.0, 0.2194], ["Si", 0.1667, 0.3333, 0.2194], ["Si", 0.3333, 0.6667, 0.2194], ["Si", 0.3333, 0.1667, 0.2194], ["Si", 0.5, 0.5, 0.2194], ["Si", 0.6667, 0.8333, 0.2194], ["Si", 0.5, 1.0, 0.2194], ["Si", 0.6667, 0.3333, 0.2194], ["Si", 0.8333, 0.6667, 0.2194], ["Si", 0.8333, 0.1667, 0.2194], ["C", 0.1667, 0.6667, 0.2332], ["C", 0.3333, 0.0, 0.2332], ["C", 0.1667, 0.1667, 0.2332], ["C", 0.3333, 0.5, 0.2332], ["C", 0.5, 0.8333, 0.2332], ["C", 0.5, 0.3333, 0.2332], ["C", 0.6667, 0.6667, 0.2332], ["C", 0.8333, 0.0, 0.2332], ["C", 0.6667, 0.1667, 0.2332], ["C", 0.8333, 0.5, 0.2332], ["C", 0.0, 0.8333, 0.2332], ["C", 0.0, 0.3333, 0.2332], ["H", 0.1667, 0.6667, 0.2565], ["H", 0.3333, 0.0, 0.2565], ["H", 0.1667, 0.1667, 0.2565], ["H", 0.3333, 0.5, 0.2565], ["H", 0.5, 0.8333, 0.2565], ["H", 0.5, 0.3333, 0.2565], ["H", 0.6667, 0.6667, 0.2565], ["H", 0.8333, 0.0, 0.2565], ["H", 0.6667, 0.1667, 0.2565], ["H", 0.8333, 0.5, 0.2565], ["H", 0.0, 0.8333, 0.2565], ["H", 0.0, 0.3333, 0.2565], ["Er", 0.2938, 0.3099, 0.932], ["Ga", 0.0591, 0.9484, 0.7472], ["O", 0.6801, 0.8483, 0.9621], ["Ga", 0.6053, 0.6845, 0.7157], ["N", 0.5217, 0.6437, 0.6796], ["N", 0.8637, 0.9315, 0.8431], ["O", 0.876, 0.1647, 0.7423], ["N", 0.0498, 0.747, 0.8419], ["Ga", 0.1791, 0.1743, 0.65], ["Ga", 0.4877, 0.7428, 0.766], ["O", 0.8877, 0.2053, 0.8002], ["O", 0.9411, 0.5279, 0.7502], ["O", 0.4875, 0.3015, 0.791], ["O", 0.6746, 0.3273, 0.6319], ["O", 0.5252, 0.9375, 0.8382], ["O", 0.6695, 0.8521, 0.6315], ["Er", 0.5987, 0.7722, 0.8327], ["O", 0.7873, 0.6988, 0.7041], ["O", 0.2344, 0.3203, 0.8209], ["N", 0.3421, 0.1044, 0.8533], ["Er", 0.0241, 0.1187, 0.8127], ["O", 0.4085, 0.6004, 0.8058], ["O", 0.569, 0.7676, 0.8812], ["Ga", 0.6649, 0.4857, 0.947], ["Ga", 0.5276, 0.9191, 0.8787], ["O", 0.2993, 0.7142, 0.7638], ["O", 0.215, 0.0821, 0.913], ["O", 0.6942, 0.5511, 0.9077], ["O", 0.8404, 0.9363, 0.9101], ["N", 0.412, 0.9342, 0.9078], ["Ga", 0.1362, 0.3791, 0.8791], ["O", 0.9991, 0.6471, 0.6833], ["Ga", 0.8518, 0.0395, 0.8758], ["O", 0.3331, 0.1623, 0.6332], ["Ga", 0.8957, 0.337, 0.833], ["Er", 0.9604, 0.8216, 0.674], ["O", 0.669, 0.3239, 0.9631], ["N", 0.5621, 0.6077, 0.7542], ["O", 0.1046, 0.1139, 0.7683], ["N", 0.6729, 0.8664, 0.7863], ["O", 0.2753, 0.686, 0.6841], ["Er", 0.085, 0.2108, 0.717], ["O", 0.534, 0.4173, 0.8489], ["O", 0.3386, 0.6811, 0.9622], ["N", 0.7264, 0.6376, 0.8151], ["O", 0.1681, 0.34, 0.9665], ["Ga", 0.9047, 0.3287, 0.6613], ["N", 0.835, 0.1687, 0.9603], ["Er", 0.2943, 0.4856, 0.6671], ["O", 0.9349, 0.8051, 0.7732], ["Ga", 0.7363, 0.7254, 0.7777], ["O", 0.1704, 0.8645, 0.7423], ["O", 0.1726, 0.3293, 0.6311], ["O", 0.0075, 0.4923, 0.6346], ["Ga", 0.0687, 0.6208, 0.8707], ["Ga", 0.9996, 0.6641, 0.9442], ["O", 0.6023, 0.0904, 0.7653], ["O", 0.0709, 0.6677, 0.909], ["Ga", 0.8304, 0.0103, 0.6487], ["Ga", 0.3411, 0.2839, 0.8508], ["Ga", 0.2357, 0.5213, 0.8257], ["O", 0.004, 0.4987, 0.9642], ["O", 0.2717, 0.9327, 0.8008], ["Ga", 0.636, 0.4356, 0.814], ["Ga", 0.8601, 0.0116, 0.9469], ["O", 0.3252, 0.6633, 0.6326], ["N", 0.0007, 0.0084, 0.638], ["N", 0.0112, 0.0097, 0.9644], ["N", 0.1699, 0.8313, 0.9615], ["O", 0.198, 0.3889, 0.7478], ["O", 0.1478, 0.8166, 0.6351], ["O", 0.7408, 0.9921, 0.6826], ["O", 0.711, 0.0845, 0.89], ["Er", 0.5, 0.0991, 0.806], ["O", 0.7611, 0.2856, 0.6888], ["Er", 0.6752, 0.0844, 0.7165], ["Ga", 0.3329, 0.8304, 0.9428], ["O", 0.8959, 0.4427, 0.866], ["Er", 0.5056, 0.8423, 0.6648], ["Er", 0.63, 0.1346, 0.9323], ["O", 0.9788, 0.2296, 0.8554], ["Ga", 0.3614, 0.0729, 0.894], ["N", 0.2096, 0.5639, 0.8633], ["Er", 0.5243, 0.2045, 0.6645], ["Er", 0.6783, 0.3952, 0.8769], ["Ga", 0.6219, 0.5629, 0.6607], ["Er", 0.3683, 0.408, 0.7764], ["O", 0.0604, 0.4846, 0.8072], ["O", 0.2911, 0.3434, 0.884], ["O", 0.5045, 0.0058, 0.6336], ["Ga", 0.0084, 0.3383, 0.949], ["O", 0.4688, 0.0116, 0.6939], ["Ga", 0.8875, 0.7695, 0.8375], ["N", 0.4978, 0.4939, 0.9575], ["O", 0.5364, 0.2401, 0.907], ["O", 0.0742, 0.3105, 0.9153], ["Ga", 0.1595, 0.9949, 0.9482], ["Er", 0.8178, 0.51, 0.7099], ["Ga", 0.7514, 0.0578, 0.7754], ["O", 0.7044, 0.3057, 0.8252], ["O", 0.6104, 0.4176, 0.6843], ["Er", 0.3215, 0.8232, 0.7221], ["O", 0.5429, 0.8378, 0.7264], ["N", 0.8345, 0.6542, 0.9606], ["Ga", 0.1386, 0.6643, 0.6565], ["O", 0.8039, 0.6672, 0.6366], ["O", 0.4905, 0.9917, 0.9652], ["O", 0.2579, 0.2676, 0.6839], ["O", 0.4771, 0.4833, 0.6319], ["O", 0.0526, 0.3482, 0.6845], ["Er", 0.0058, 0.3813, 0.7639], ["Ga", 0.2129, 0.9265, 0.8381], ["Er", 0.1023, 0.7236, 0.7805], ["O", 0.3236, 0.165, 0.9651], ["O", 0.0329, 0.9878, 0.7087], ["O", 0.8437, 0.1789, 0.6325], ["Er", 0.6486, 0.7202, 0.9205]]}, "definitions": "The barrier for holes is the channel's valence edge less the insulator's, and that for electrons is the insulator's conduction edge less the channel's. By our own rule, the glass's valence edge passes over one filled level for every 20 anions, which in oxides usually puts it 0.2 to 0.7 eV under the highest, and with nitrogen can put it further. Its conduction edge passes over up to as many empty levels that are spread over fewer than ten atoms.", "run_times": ["r²SCAN and HSE06 on the channel's crystal in our DFT code (8 atoms): 8 s on 16 vCPUs (Intel Xeon).", "melt, quench and vibrations of the glass with PET-MAD, 6 runs (118 atoms): 2,318 to 2,436 s each on 4 vCPUs (AMD EPYC).", "r²SCAN relaxation of the glass in our DFT code, 6 runs (118 atoms): 229 to 570 s each on 16 vCPUs (AMD EPYC, Intel Xeon).", "levels of the glass in our DFT code, once with HSE06 and twice with dielectric-dependent PBE0, 6 runs (118 atoms): 442 to 750 s each on 16 vCPUs (AMD EPYC, Intel Xeon).", "melt and quench of the insulator on the channel with PET-MAD, 10 runs (285 atoms): 1,213 to 3,569 s each on 16 vCPUs (AMD EPYC).", "r²SCAN relaxation of the stack in our DFT code, 10 runs (381 atoms): 244 to 696 s each on 16 vCPUs (AMD EPYC, Intel Xeon)."]}